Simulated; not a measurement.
{"material": "amorphous SiO₂/largely crystalline HfO₂ with an oxide layer of 75% Al and 25% Sc", "family": "dipole layers between amorphous silica and largely crystalline hafnia", "design": {"dopant": "Sc", "codopant": "Al", "share": 75}, "added_cations_1e14_per_cm2": {"Al": 5.44, "Sc": 1.81}, "method": "Learned potentials made this structure. NEP89 quenched the two films, and PET-MAD relaxed them, and then, with every mass set to 25 u, melted the middle of the stack at 5000 K, held it at 3200 K for 4.5 ps, cooled it to 1400 K in 9 ps and then to 100 K, and relaxed it. r²SCAN at 500 eV (PAW, Γ point, dipole correction) then relaxed it for up to 12 steps, towards 0.12 eV/Å. Atoms tagged 0 stayed where the potentials put them, and those tagged 2 moved as one body. The undoped stacks' and crystalline oxides' values were calculated beforehand in the DFT code, with the same PAW files. A threshold shift is the vacuum step of a blank, which is the same stack with a layer of HfO₂, less this stack's.", "check_against_measurements": "This method missed its check: for six elements, differences between mean shifts were 0.32 V off, where 0.25 was allowed and predicting no change gives 0.44. That supports a large change's direction, and not its size. The other quantities are unchecked. Measured with Al alone, in other stacks: +40 mV for each 10¹⁴/cm² (Suarez-Segovia et al., IEEE Electron Device Letters), and +0.12 V for 0.56 nm of its oxide (Zheng et al., IEEE Transactions on Electron Devices, 2022). Measured with Sc alone, in other stacks: −0.05 V for a whole film of its oxide, with fixed charge taken out (Adachi et al., ECS Transactions 11(4), 157, 2007).", "limits": "There is no silicon channel, gate metal or fixed charge, and the layer was put at the interface by hand. The potentials have no explicit long-range electrostatics. PET-MAD's energies favour large dipoles more than r²SCAN's do, so it probably exaggerates differences between layers. The slab's free faces can set its gap. The melt's height is fixed by an assumed volume for each oxide, which the added thickness mostly repeats.", "note": "This is one small glass. Its step scatters from glass to glass by 0.6 to 1.2 V, depending on the layer, so only the mean of many is a prediction. A state's shares are as the DFT code divides it among the atoms, and another division would give other shares.", "zero_of_the_shifts": "The blank only adds HfO₂ to HfO₂, which should shift nothing, yet its vacuum step lies 0.26 ± 0.05 V from that of the stack with no layer, for an unknown cause. So the zero of these shifts is unsure by about that much, and those from the blank were mostly more negative than the measured ones.", "threshold_shift_of_all_cells_V": {"mean": 0.098, "standard_error": 0.076, "cells": 128, "mean_from_the_stack_with_no_layer": 0.363}, "r2SCAN": {"vacuum_step_hafnia_less_silica_eV": -2.596, "slab_gap_eV": 3.358, "highest_filled_state_shares": {"O": 0.95, "Si": 0.03, "Hf": 0.0, "Al": 0.0, "Sc": 0.02}, "lowest_empty_state_shares": {"O": 0.4, "Si": 0.0, "Hf": 0.6, "Al": 0.0, "Sc": 0.0}, "threshold_shift_V": 1.2, "largest_force_left_eV_per_angstrom": 0.074, "dopants": {"Al": {"effective_coordination_number": 3.97, "oxygen_bond_angstrom": 1.778, "share_of_its_oxygens_on_Si": 0.41, "share_of_its_oxygens_on_Hf": 0.47}, "Sc": {"effective_coordination_number": 4.26, "oxygen_bond_angstrom": 2.048, "share_of_its_oxygens_on_Si": 0.67, "share_of_its_oxygens_on_Hf": 0.33}}, "Si_O_Si_bridges": 41, "oxygens_on_one_Si": 14, "O_O_bonds": 0}, "structure_from_the_learned_potentials": {"cell_angstrom": [10.5, 10.5, 28.0], "elements": "O O Si O Si O O O O O Si Si O O O O O O O Si O O Si O O O O O Si O O O O Si O Si O Si O O Si O O O Si O O O Si O Si Si Si Si Si O O O O O O O O O Si Si Si Si O Si O Si O O O Hf O O O O O O O Hf Hf O O O O O Hf Hf O O O O O O Hf Hf O O Hf O Hf O O Hf Hf O Hf Hf O O Hf O Hf O O Hf O O O O O O Hf O Hf O O Hf O O O Hf O Hf Hf O O Hf Hf O O O O O Al Al Al Sc O Al O Sc O Al O Al O O O O", "tags": "11101100100001111100010011001010101110101001101101000000001100000111111121221212111222211121221111211111122112211222122221212222112211121122211211111111111111111111", "positions_angstrom": [[1.82, 3.534, 11.807], [10.111, 4.435, 9.108], [1.338, 0.716, 9.099], [2.556, 7.418, 8.475], [2.201, 1.975, 11.863], [9.234, 2.139, 13.389], [2.048, 0.667, 7.648], [3.734, 3.728, 5.714], [1.365, 9.672, 9.516], [0.396, 8.59, 7.43], [4.088, 7.032, 8.124], [5.14, 9.681, 6.595], [4.251, 5.845, 7.037], [1.093, 1.199, 12.84], [6.129, 8.21, 17.02], [9.28, 3.892, 11.494], [0.375, 7.445, 9.912], [1.055, 5.914, 11.796], [7.866, 5.01, 7.325], [4.957, 4.532, 6.398], [5.914, 10.472, 7.797], [8.34, 10.412, 8.837], [1.022, 4.642, 8.288], [4.654, 8.32, 7.334], [8.516, 1.587, 10.718], [6.298, 9.132, 9.984], [7.579, 8.41, 7.626], [7.849, 2.363, 8.064], [0.091, 1.621, 14.085], [9.134, 9.117, 5.553], [3.559, 1.937, 12.793], [1.551, 3.405, 7.376], [7.458, 4.279, 9.664], [1.189, 8.236, 8.778], [5.116, 10.392, 12.12], [0.598, 7.459, 11.54], [7.097, 8.54, 12.368], [7.139, 3.821, 8.144], [3.624, 5.404, 11.49], [9.204, 5.132, 5.182], [2.127, 4.956, 11.1], [6.347, 9.361, 5.52], [3.873, 10.435, 5.922], [2.104, 4.889, 9.465], [5.818, 9.069, 11.56], [7.524, 7.031, 5.439], [6.126, 5.754, 11.774], [2.163, 1.425, 10.346], [2.306, 0.413, 6.064], [5.906, 0.156, 17.113], [7.704, 5.474, 5.776], [7.001, 9.549, 8.62], [0.225, 5.644, 5.57], [2.143, 3.384, 5.834], [7.676, 8.526, 6.0], [5.615, 3.677, 7.615], [6.231, 4.824, 5.37], [2.024, 1.841, 5.331], [4.885, 6.502, 9.424], [10.394, 1.45, 8.912], [0.423, 7.21, 5.114], [0.58, 5.734, 7.163], [1.295, 9.807, 5.398], [1.266, 4.502, 5.005], [0.193, 8.676, 5.838], [4.829, 6.406, 11.056], [8.933, 4.815, 10.189], [8.768, 1.421, 9.114], [8.743, 6.31, 10.675], [8.451, 2.592, 11.98], [6.92, 2.849, 12.371], [5.492, 9.366, 16.109], [9.141, 6.863, 21.16], [5.308, 2.562, 17.749], [7.392, 9.615, 22.934], [5.644, 8.326, 22.554], [1.29, 7.996, 15.353], [2.146, 4.343, 20.97], [1.413, 7.774, 18.19], [3.896, 1.933, 22.993], [9.049, 0.603, 17.387], [0.085, 5.338, 15.105], [1.991, 0.121, 17.272], [9.148, 3.084, 22.558], [0.393, 0.499, 21.46], [5.65, 4.334, 20.974], [0.397, 1.933, 22.987], [2.47, 2.595, 17.597], [0.379, 10.48, 19.258], [7.334, 5.564, 19.199], [9.142, 8.327, 22.553], [9.015, 9.632, 18.861], [3.889, 9.617, 22.928], [7.393, 7.175, 22.981], [5.647, 5.27, 16.964], [0.045, 0.314, 15.028], [3.822, 4.947, 19.22], [7.402, 8.285, 19.173], [7.393, 5.744, 21.454], [7.285, 1.746, 17.58], [7.346, 0.338, 19.304], [3.106, 4.135, 15.104], [5.634, 9.286, 18.937], [0.375, 5.321, 19.416], [2.362, 9.305, 18.881], [3.891, 7.177, 22.98], [3.894, 4.372, 22.926], [1.981, 4.198, 18.784], [0.449, 1.311, 17.097], [0.389, 9.618, 22.925], [3.892, 5.746, 21.454], [7.593, 6.905, 17.573], [4.252, 1.447, 15.154], [7.398, 1.931, 22.995], [3.894, 0.499, 21.466], [0.395, 4.374, 22.922], [8.652, 4.835, 15.328], [5.647, 9.585, 20.976], [2.144, 6.865, 21.156], [5.648, 3.081, 22.561], [2.146, 1.613, 21.172], [3.907, 9.342, 16.579], [5.643, 6.859, 21.164], [1.65, 5.211, 17.084], [2.141, 9.589, 20.97], [9.146, 4.338, 20.971], [2.146, 3.085, 22.556], [5.647, 1.61, 21.179], [3.848, 1.176, 17.182], [0.669, 2.665, 15.287], [9.144, 1.613, 21.174], [7.395, 0.496, 21.467], [9.315, 8.124, 17.501], [7.844, 6.585, 15.63], [3.968, 6.88, 15.2], [2.142, 8.329, 22.55], [3.995, 0.324, 19.153], [5.667, 4.309, 18.716], [0.393, 5.748, 21.448], [7.398, 4.371, 22.929], [9.138, 9.588, 20.974], [9.165, 4.218, 18.892], [0.387, 6.909, 16.795], [0.394, 7.178, 22.976], [8.098, 3.14, 16.381], [7.478, 3.046, 19.05], [0.071, 2.89, 18.368], [2.926, 9.634, 14.101], [4.052, 2.926, 14.202], [1.434, 4.301, 15.559], [6.468, 4.433, 12.863], [8.123, 6.947, 12.404], [4.029, 8.223, 19.213], [3.06, 8.323, 15.292], [9.244, 5.507, 17.371], [0.953, 9.233, 13.64], [4.652, 7.904, 11.585], [4.378, 0.093, 13.685], [9.956, 7.862, 12.663], [4.583, 5.325, 15.486], [5.65, 9.651, 14.595], [7.938, 5.122, 13.522], [5.321, 4.206, 14.194], [1.716, 8.51, 12.019]]}, "structure_after_r2SCAN": {"cell_angstrom": [10.5, 10.5, 28.0], "elements": "O O Si O Si O O O O O Si Si O O O O O O O Si O O Si O O O O O Si O O O O Si O Si O Si O O Si O O O Si O O O Si O Si Si Si Si Si O O O O O O O O O Si Si Si Si O Si O Si O O O Hf O O O O O O O Hf Hf O O O O O Hf Hf O O O O O O Hf Hf O O Hf O Hf O O Hf Hf O Hf Hf O O Hf O Hf O O Hf O O O O O O Hf O Hf O O Hf O O O Hf O Hf Hf O O Hf Hf O O O O O Al Al Al Sc O Al O Sc O Al O Al O O O O", "tags": "11101100100001111100010011001010101110101001101101000000001100000111111121221212111222211121221111211111122112211222122221212222112211121122211211111111111111111111", "positions_angstrom": [[1.815, 3.568, 11.805], [10.119, 4.439, 9.113], [1.302, 0.705, 9.06], [2.556, 7.418, 8.475], [2.129, 2.005, 11.752], [9.054, 2.047, 13.327], [2.048, 0.667, 7.648], [3.734, 3.728, 5.714], [1.332, 9.674, 9.526], [0.396, 8.59, 7.43], [4.088, 7.032, 8.124], [5.14, 9.681, 6.595], [4.251, 5.845, 7.037], [0.976, 1.244, 12.684], [6.09, 8.23, 16.597], [9.291, 3.72, 11.408], [0.297, 7.416, 9.831], [0.943, 5.875, 11.762], [7.866, 5.01, 7.325], [4.957, 4.532, 6.398], [5.914, 10.472, 7.797], [8.36, 10.385, 8.769], [1.022, 4.642, 8.288], [4.654, 8.32, 7.334], [8.446, 1.447, 10.672], [6.33, 9.054, 9.958], [7.579, 8.41, 7.626], [7.849, 2.363, 8.064], [-0.014, 1.652, 13.941], [9.134, 9.117, 5.553], [3.5, 1.904, 12.65], [1.551, 3.405, 7.376], [7.462, 4.302, 9.665], [1.189, 8.236, 8.778], [5.08, 10.477, 11.868], [0.438, 7.394, 11.46], [7.027, 8.567, 12.371], [7.139, 3.821, 8.144], [3.56, 5.48, 11.522], [9.204, 5.132, 5.182], [2.088, 4.994, 11.086], [6.347, 9.361, 5.52], [3.873, 10.435, 5.922], [2.108, 4.903, 9.462], [5.79, 9.095, 11.498], [7.524, 7.031, 5.439], [6.079, 5.814, 11.754], [2.137, 1.469, 10.255], [2.306, 0.413, 6.064], [5.806, 0.16, 16.842], [7.704, 5.474, 5.776], [7.001, 9.549, 8.62], [0.225, 5.644, 5.57], [2.143, 3.384, 5.834], [7.676, 8.526, 6.0], [5.615, 3.677, 7.615], [6.231, 4.824, 5.37], [2.024, 1.841, 5.331], [4.865, 6.508, 9.434], [10.372, 1.455, 8.889], [0.423, 7.21, 5.114], [0.58, 5.734, 7.163], [1.295, 9.807, 5.398], [1.266, 4.502, 5.005], [0.193, 8.676, 5.838], [4.77, 6.463, 11.053], [8.953, 4.777, 10.208], [8.752, 1.39, 9.071], [8.807, 6.232, 10.828], [8.347, 2.5, 11.877], [6.798, 2.786, 12.174], [5.429, 9.428, 15.774], [9.005, 6.753, 20.809], [5.206, 2.564, 17.459], [7.256, 9.506, 22.583], [5.508, 8.217, 22.203], [1.265, 8.038, 15.105], [2.01, 4.233, 20.619], [1.181, 7.741, 17.965], [3.759, 1.823, 22.642], [8.911, 0.575, 17.121], [0.042, 5.41, 14.783], [1.921, 0.067, 17.001], [9.012, 2.975, 22.207], [0.257, 0.389, 21.108], [5.513, 4.225, 20.622], [0.261, 1.823, 22.636], [2.362, 2.558, 17.312], [0.238, 10.459, 18.892], [7.23, 5.497, 18.847], [9.006, 8.218, 22.201], [8.88, 9.539, 18.495], [3.753, 9.508, 22.577], [7.257, 7.066, 22.63], [5.607, 5.351, 16.677], [0.014, 0.364, 14.906], [3.701, 4.918, 18.901], [7.268, 8.182, 18.801], [7.257, 5.634, 21.103], [7.172, 1.704, 17.388], [7.209, 0.237, 18.985], [3.051, 4.196, 14.851], [5.509, 9.195, 18.579], [0.208, 5.26, 19.078], [2.255, 9.214, 18.55], [3.754, 7.068, 22.629], [3.757, 4.263, 22.575], [1.828, 4.171, 18.454], [0.354, 1.24, 16.925], [0.253, 9.509, 22.574], [3.756, 5.636, 21.103], [7.433, 6.835, 17.159], [4.178, 1.492, 14.959], [7.261, 1.821, 22.644], [3.758, 0.389, 21.115], [0.259, 4.264, 22.57], [8.679, 4.748, 15.076], [5.511, 9.476, 20.624], [2.008, 6.756, 20.805], [5.512, 2.972, 22.21], [2.01, 1.504, 20.821], [3.854, 9.343, 16.266], [5.507, 6.75, 20.813], [1.541, 5.232, 16.786], [2.005, 9.479, 20.619], [9.01, 4.228, 20.62], [2.01, 2.975, 22.205], [5.51, 1.5, 20.828], [3.741, 1.149, 16.919], [0.536, 2.767, 15.055], [9.008, 1.504, 20.823], [7.259, 0.387, 21.116], [9.157, 8.133, 17.068], [7.817, 6.531, 15.202], [3.95, 6.929, 14.857], [2.006, 8.22, 22.198], [3.898, 0.239, 18.863], [5.547, 4.289, 18.417], [0.256, 5.638, 21.097], [7.262, 4.262, 22.578], [9.001, 9.479, 20.622], [9.007, 4.148, 18.501], [0.26, 6.941, 16.457], [0.258, 7.068, 22.625], [8.14, 3.211, 16.391], [7.335, 2.961, 18.873], [0.002, 2.854, 18.138], [2.858, 9.716, 13.832], [4.0, 2.958, 14.017], [1.371, 4.36, 15.25], [6.422, 4.382, 12.665], [8.028, 6.954, 12.496], [3.91, 8.122, 18.816], [3.019, 8.355, 14.95], [9.156, 5.546, 17.045], [0.871, 9.28, 13.418], [4.595, 7.96, 11.577], [4.281, 0.202, 13.394], [9.859, 7.906, 12.607], [4.532, 5.38, 15.196], [5.586, 9.805, 14.287], [7.944, 4.921, 13.302], [5.293, 4.19, 14.012], [1.622, 8.414, 11.891]]}, "run_times": ["melt and quench of 2 cells with the learned potential PET-MAD, 64 runs (164 atoms): 2,439 to 7,395 s each on 4 vCPUs (AMD EPYC, Intel Xeon).", "r²SCAN relaxation, 128 runs (164 atoms): 96 to 941 s each on 16 vCPUs (AMD EPYC, Intel Xeon).", "HSE06 single point, 4 runs (164 atoms): 360 to 808 s each on 16 vCPUs (AMD EPYC, Intel Xeon)."]}